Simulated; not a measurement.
{"formula": "V12P7", "space_group": "P-6", "property": "plasma frequency and Fermi velocity", "method": {"name": "r²SCAN", "program": "The DFT code and BoltzTraP2 26.3.1", "known_error": "In our tests on 28 metals, its plasma frequencies missed the measured ones by 13% in the median and were mostly too high, most of all in the magnets Fe and FeSn, at 1.7 and 2.6 times the measured."}, "notes": ["BoltzTraP2 interpolated the bands from 714 irreducible k-points. The sums over the Fermi surface are at 300 K, without spin–orbit coupling. The plasma frequency is Drude's, unscreened. All electrons are taken to have one mean free path λ, which isn't calculated. Correlations that make electrons heavier are left out."], "values": {"plasma_frequency_eV": 1.34, "rms_fermi_velocity_1e5_m_per_s": 1.29, "resistivity_times_mean_free_path_1e-16_ohm_m2": 39.7, "lowest_plasma_frequency_eV": 1.09, "highest_plasma_frequency_eV": 1.72, "resistivity_times_mean_free_path_along_best_axis_1e-16_ohm_m2": 26.1, "resistivity_times_mean_free_path_along_worst_axis_1e-16_ohm_m2": 53.5}, "structure": {"cell": {"a": 9.267, "c": 3.216}, "sites": [["V", "3j", 0.013, 0.2656, 0], ["V", "3j", 0.1304, 0.6273, 0], ["V", "3k", 0.2013, 0.1976, 0.5], ["V", "3k", 0.5105, 0.1324, 0.5], ["P", "1a", 0, 0, 0], ["P", "3j", 0.4417, 0.2846, 0], ["P", "3k", 0.1707, 0.4629, 0.5]], "relaxed_in": "r²SCAN", "starting_structure": "a calculated one from the Materials Project"}, "ground_state": {"method": "r²SCAN", "program": "dft", "energy_above_hull_meV_per_atom": 0, "magnetic_order": "none"}, "notes_on_the_results": {"notes": ["The plasma frequency is 1.09 eV in the ab plane and 1.72 along c, with a root mean square of 1.34. On their own k-mesh, these sums have 0.52 states per eV and atom at the Fermi level.", "The resistivity times λ is 53.5 × 10⁻¹⁶ Ω m² in the ab plane and 26.1 along c, with a harmonic mean of 39.7."]}, "run_times": {"this_property": ["r²SCAN single point with band energies, 7 runs (19 atoms, 300 k-points): from 14 s (bands at 40 k-points) to 66 s (bands at 714 k-points) on 16 vCPUs (AMD EPYC), summing to 5.3 min.", "BoltzTraP2, band interpolation and Boltzmann transport, 4 runs (19 atoms): from 5 s (11 bands, 40 irreducible k-points) to 9 s (12 bands, 714 irreducible k-points) on 4 vCPUs (AMD EPYC), summing to 24 s.", "Together these used 86 vCPU-minutes."]}}